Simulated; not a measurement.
{"material": "amorphous Nd₁O₀.₉₁N₀.₃₉ on 4H-SiC", "family": "amorphous insulators on GaN and silicon carbide", "design": {"channel": "4H-SiC", "host": "Nd", "guest": null, "share": 0.4, "nitrogen": 0.3}, "what": "one periodic stack of amorphous Nd₁O₀.₉₁N₀.₃₉ and 4H-SiC(0001), with two interfaces", "formula": "Nd38C120H24N18O42Si120", "method": "Quenched from the melt with the learned potential PET-MAD, and partly relaxed in r²SCAN (our DFT code) with the channel's inner planes held. The barriers use this stack's line-up, HSE06 edges for the channel, and dielectric-dependent PBE0 edges for the vibrating glass. The channel is two mirrored halves, whose backs are capped with hydrogen and face each other across a gap.", "check_against_measurements": {"summary": "Barriers for holes were compared with 18 photoemission values from three groups, mostly of simple oxides on GaN. A change of insulator within one group's values was 0.63 eV off, against 1.03 eV for predicting no change, but among the metal oxides alone it was hardly better than predicting no change. Barriers for electrons failed the same check (1.6 eV off, no better than no change), and oxynitrides, the interface's own dipole and the other properties are unchecked.", "properties": {"barrier for holes": {"bar": "missed, with an error in a change of 0.63 eV, where 0.5 was allowed and predicting no change gives 1.03", "least_change_taken_as_resolved": "0.65 eV"}}, "failed": {"barrier for electrons": "an error in a change of 1.63 eV, against a bar of 0.50 and 1.60 for predicting no change"}}, "known_limit": "Against 12 measured cases on GaN and SiC, ten of this method's conduction edges were within about 0.8 eV, as often high as low. MgO's was about 3 eV too low, and that of an oxide of Al and Ti 1.5 eV too high. So a change in the barrier for electrons between insulators was no better than predicting none. Where our DFT code holds a lanthanide's 4f shell in the core, it uses pslibrary's PAW files with an added f projector. That projector was set by agreement with VASP, so a repeat in VASP isn't wholly independent.", "caveats": ["The learned potential treated Nd as La. DFT has Nd with its 4f shell in the core, so the edges leave out any 4f levels.", "By our own rule, a cell is partly crystallised if its cations' strongest Bragg peak is over half a perfect crystal's. Glassy ones have 0.15 to 0.4 of it, and some lie between.", "The hybrid's gaps of these glasses can miss those of real films by about 2 eV either way. Silica's is 9.9 eV against a measured 8.9 (Afanas'ev and Stesmans, 2000), and MgO's barriers on GaN are 2.3 eV for holes and 0.1 for electrons, against a measured 1.2 and 2.8 (Supardan and colleagues, 2019)."], "quench_ps": 13.8, "partly_crystallised": false, "strongest_bragg_peak_of_the_cations": 0.347, "barriers_ev": {"electrons": -0.28, "holes": -0.041}, "r2scan_gap_at_one_k_point_ev": 0.963, "largest_force_left_ev_angstrom": 0.226, "structure_from_learned_potential": {"lattice_angstrom": [[9.228, 5.328, 0.0], [-9.228, 5.328, 0.0], [0.0, 0.0, 48.442]], "sites_fractional": [["Si", 0.0015, 0.5044, 0.5662], ["Si", 0.1681, 0.8319, 0.5679], ["Si", 0.9823, 0.9814, 0.5679], ["Si", 0.1649, 0.3298, 0.5678], ["Si", 0.3454, 0.6664, 0.5687], ["Si", 0.3337, 0.1719, 0.5671], ["Si", 0.5197, 0.4973, 0.5638], ["Si", 0.6644, 0.8357, 0.5617], ["Si", 0.4996, 0.0022, 0.5681], ["Si", 0.6682, 0.355, 0.5621], ["Si", 0.8133, 0.6456, 0.5632], ["Si", 0.8348, 0.1754, 0.5665], ["C", 0.1737, 0.6672, 0.5546], ["C", 0.3324, 0.001, 0.5545], ["C", 0.157, 0.1578, 0.5548], ["C", 0.3397, 0.4953, 0.5551], ["C", 0.4987, 0.8373, 0.5525], ["C", 0.4954, 0.3285, 0.5492], ["C", 0.6658, 0.6726, 0.5502], ["C", 0.8312, 0.0048, 0.5527], ["C", 0.6656, 0.1749, 0.5549], ["C", 0.8406, 0.5009, 0.5493], ["C", 0.9928, 0.8208, 0.5543], ["C", 0.0032, 0.3373, 0.5535], ["Si", 0.1684, 0.667, 0.5148], ["Si", 0.3331, 0.0001, 0.5148], ["Si", 0.1645, 0.1647, 0.515], ["Si", 0.3343, 0.4986, 0.5147], ["Si", 0.499, 0.8341, 0.5137], ["Si", 0.4983, 0.3318, 0.512], ["Si", 0.6664, 0.6678, 0.512], ["Si", 0.8336, 0.0015, 0.5136], ["Si", 0.666, 0.1681, 0.5144], ["Si", 0.8352, 0.5003, 0.5119], ["Si", 0.9992, 0.831, 0.5144], ["Si", 0.0008, 0.3341, 0.5142], ["C", 0.1667, 0.5, 0.5009], ["C", 0.3333, 0.8333, 0.5009], ["C", 0.1667, 1.0, 0.5009], ["C", 0.3333, 0.3333, 0.5009], ["C", 0.5, 0.6667, 0.5009], ["C", 0.5, 0.1667, 0.5009], ["C", 0.6667, 0.5, 0.5009], ["C", 0.8333, 0.8333, 0.5009], ["C", 0.6667, 1.0, 0.5009], ["C", 0.8333, 0.3333, 0.5009], ["C", 0.0, 0.6667, 0.5009], ["C", 0.0, 0.1667, 0.5009], ["Si", 0.1667, 0.5, 0.4618], ["Si", 0.3333, 0.8333, 0.4618], ["Si", 0.1667, 1.0, 0.4618], ["Si", 0.3333, 0.3333, 0.4618], ["Si", 0.5, 0.6667, 0.4618], ["Si", 0.5, 0.1667, 0.4618], ["Si", 0.6667, 0.5, 0.4618], ["Si", 0.8333, 0.8333, 0.4618], ["Si", 0.6667, 1.0, 0.4618], ["Si", 0.8333, 0.3333, 0.4618], ["Si", 0.0, 0.6667, 0.4618], ["Si", 0.0, 0.1667, 0.4618], ["C", 0.1667, 0.6667, 0.4487], ["C", 0.3333, 0.0, 0.4487], ["C", 0.1667, 0.1667, 0.4487], ["C", 0.3333, 0.5, 0.4487], ["C", 0.5, 0.8333, 0.4487], ["C", 0.5, 0.3333, 0.4487], ["C", 0.6667, 0.6667, 0.4487], ["C", 0.8333, 0.0, 0.4487], ["C", 0.6667, 0.1667, 0.4487], ["C", 0.8333, 0.5, 0.4487], ["C", 0.0, 0.8333, 0.4487], ["C", 0.0, 0.3333, 0.4487], ["Si", 0.1667, 0.6667, 0.4098], ["Si", 0.3333, 0.0, 0.4098], ["Si", 0.1667, 0.1667, 0.4098], ["Si", 0.3333, 0.5, 0.4098], ["Si", 0.5, 0.8333, 0.4098], ["Si", 0.5, 0.3333, 0.4098], ["Si", 0.6667, 0.6667, 0.4098], ["Si", 0.8333, 0.0, 0.4098], ["Si", 0.6667, 0.1667, 0.4098], ["Si", 0.8333, 0.5, 0.4098], ["Si", 0.0, 0.8333, 0.4098], ["Si", 0.0, 0.3333, 0.4098], ["C", 1.0, 0.5, 0.3969], ["C", 0.1667, 0.8333, 0.3969], ["C", 0.0, 0.0, 0.3969], ["C", 0.1667, 0.3333, 0.3969], ["C", 0.3333, 0.6667, 0.3969], ["C", 0.3333, 0.1667, 0.3969], ["C", 0.5, 0.5, 0.3969], ["C", 0.6667, 0.8333, 0.3969], ["C", 0.5, 1.0, 0.3969], ["C", 0.6667, 0.3333, 0.3969], ["C", 0.8333, 0.6667, 0.3969], ["C", 0.8333, 0.1667, 0.3969], ["Si", 1.0, 0.5, 0.3578], ["Si", 0.1667, 0.8333, 0.3578], ["Si", 0.0, 0.0, 0.3578], ["Si", 0.1667, 0.3333, 0.3578], ["Si", 0.3333, 0.6667, 0.3578], ["Si", 0.3333, 0.1667, 0.3578], ["Si", 0.5, 0.5, 0.3578], ["Si", 0.6667, 0.8333, 0.3578], ["Si", 0.5, 1.0, 0.3578], ["Si", 0.6667, 0.3333, 0.3578], ["Si", 0.8333, 0.6667, 0.3578], ["Si", 0.8333, 0.1667, 0.3578], ["C", 0.1667, 0.6667, 0.3448], ["C", 0.3333, 0.0, 0.3448], ["C", 0.1667, 0.1667, 0.3448], ["C", 0.3333, 0.5, 0.3448], ["C", 0.5, 0.8333, 0.3448], ["C", 0.5, 0.3333, 0.3448], ["C", 0.6667, 0.6667, 0.3448], ["C", 0.8333, 0.0, 0.3448], ["C", 0.6667, 0.1667, 0.3448], ["C", 0.8333, 0.5, 0.3448], ["C", 0.0, 0.8333, 0.3448], ["C", 0.0, 0.3333, 0.3448], ["H", 0.1667, 0.6667, 0.3227], ["H", 0.3333, 0.0, 0.3227], ["H", 0.1667, 0.1667, 0.3227], ["H", 0.3333, 0.5, 0.3227], ["H", 0.5, 0.8333, 0.3227], ["H", 0.5, 0.3333, 0.3227], ["H", 0.6667, 0.6667, 0.3227], ["H", 0.8333, 0.0, 0.3227], ["H", 0.6667, 0.1667, 0.3227], ["H", 0.8333, 0.5, 0.3227], ["H", 0.0, 0.8333, 0.3227], ["H", 0.0, 0.3333, 0.3227], ["Si", 0.0043, 0.4985, 0.0009], ["Si", 0.1634, 0.8289, 0.9985], ["Si", 0.0041, 0.0016, 0.9986], ["Si", 0.1709, 0.3387, 0.9996], ["Si", 0.3324, 0.6673, 0.0049], ["Si", 0.3379, 0.1753, 0.9983], ["Si", 0.4996, 0.5097, 0.0005], ["Si", 0.667, 0.8372, 0.9996], ["Si", 0.494, 0.9954, 0.9986], ["Si", 0.6745, 0.335, 0.996], ["Si", 0.8323, 0.6643, 0.9991], ["Si", 0.8437, 0.1694, 0.9999], ["C", 0.1663, 0.6687, 0.0141], ["C", 0.331, 0.0015, 0.0113], ["C", 0.1694, 0.1696, 0.012], ["C", 0.3331, 0.5009, 0.0147], ["C", 0.5013, 0.836, 0.0136], ["C", 0.5058, 0.34, 0.011], ["C", 0.6689, 0.6712, 0.0129], ["C", 0.8367, 0.0, 0.0126], ["C", 0.6675, 0.1639, 0.0106], ["C", 0.8356, 0.4995, 0.0123], ["C", 0.9999, 0.8327, 0.0119], ["C", 0.0041, 0.3341, 0.014], ["Si", 0.1664, 0.6673, 0.0527], ["Si", 0.3327, 0.0006, 0.0512], ["Si", 0.1671, 0.167, 0.0514], ["Si", 0.333, 0.4997, 0.053], ["Si", 0.5004, 0.8341, 0.0525], ["Si", 0.5015, 0.3345, 0.0509], ["Si", 0.6674, 0.6675, 0.0518], ["Si", 0.8341, 0.9998, 0.0517], ["Si", 0.6666, 0.1664, 0.0508], ["Si", 0.833, 0.4994, 0.0514], ["Si", 0.0, 0.8333, 0.0514], ["Si", 0.0005, 0.333, 0.0523], ["C", 0.1667, 0.5, 0.0649], ["C", 0.3333, 0.8333, 0.0649], ["C", 0.1667, 1.0, 0.0649], ["C", 0.3333, 0.3333, 0.0649], ["C", 0.5, 0.6667, 0.0649], ["C", 0.5, 0.1667, 0.0649], ["C", 0.6667, 0.5, 0.0649], ["C", 0.8333, 0.8333, 0.0649], ["C", 0.6667, 1.0, 0.0649], ["C", 0.8333, 0.3333, 0.0649], ["C", 0.0, 0.6667, 0.0649], ["C", 0.0, 0.1667, 0.0649], ["Si", 0.1667, 0.5, 0.104], ["Si", 0.3333, 0.8333, 0.104], ["Si", 0.1667, 1.0, 0.104], ["Si", 0.3333, 0.3333, 0.104], ["Si", 0.5, 0.6667, 0.104], ["Si", 0.5, 0.1667, 0.104], ["Si", 0.6667, 0.5, 0.104], ["Si", 0.8333, 0.8333, 0.104], ["Si", 0.6667, 1.0, 0.104], ["Si", 0.8333, 0.3333, 0.104], ["Si", 0.0, 0.6667, 0.104], ["Si", 0.0, 0.1667, 0.104], ["C", 0.1667, 0.6667, 0.117], ["C", 0.3333, 0.0, 0.117], ["C", 0.1667, 0.1667, 0.117], ["C", 0.3333, 0.5, 0.117], ["C", 0.5, 0.8333, 0.117], ["C", 0.5, 0.3333, 0.117], ["C", 0.6667, 0.6667, 0.117], ["C", 0.8333, 0.0, 0.117], ["C", 0.6667, 0.1667, 0.117], ["C", 0.8333, 0.5, 0.117], ["C", 0.0, 0.8333, 0.117], ["C", 0.0, 0.3333, 0.117], ["Si", 0.1667, 0.6667, 0.1559], ["Si", 0.3333, 0.0, 0.1559], ["Si", 0.1667, 0.1667, 0.1559], ["Si", 0.3333, 0.5, 0.1559], ["Si", 0.5, 0.8333, 0.1559], ["Si", 0.5, 0.3333, 0.1559], ["Si", 0.6667, 0.6667, 0.1559], ["Si", 0.8333, 0.0, 0.1559], ["Si", 0.6667, 0.1667, 0.1559], ["Si", 0.8333, 0.5, 0.1559], ["Si", 0.0, 0.8333, 0.1559], ["Si", 0.0, 0.3333, 0.1559], ["C", 1.0, 0.5, 0.1688], ["C", 0.1667, 0.8333, 0.1688], ["C", 0.0, 0.0, 0.1688], ["C", 0.1667, 0.3333, 0.1688], ["C", 0.3333, 0.6667, 0.1688], ["C", 0.3333, 0.1667, 0.1688], ["C", 0.5, 0.5, 0.1688], ["C", 0.6667, 0.8333, 0.1688], ["C", 0.5, 1.0, 0.1688], ["C", 0.6667, 0.3333, 0.1688], ["C", 0.8333, 0.6667, 0.1688], ["C", 0.8333, 0.1667, 0.1688], ["Si", 1.0, 0.5, 0.2079], ["Si", 0.1667, 0.8333, 0.2079], ["Si", 0.0, 0.0, 0.2079], ["Si", 0.1667, 0.3333, 0.2079], ["Si", 0.3333, 0.6667, 0.2079], ["Si", 0.3333, 0.1667, 0.2079], ["Si", 0.5, 0.5, 0.2079], ["Si", 0.6667, 0.8333, 0.2079], ["Si", 0.5, 1.0, 0.2079], ["Si", 0.6667, 0.3333, 0.2079], ["Si", 0.8333, 0.6667, 0.2079], ["Si", 0.8333, 0.1667, 0.2079], ["C", 0.1667, 0.6667, 0.2209], ["C", 0.3333, 0.0, 0.2209], ["C", 0.1667, 0.1667, 0.2209], ["C", 0.3333, 0.5, 0.2209], ["C", 0.5, 0.8333, 0.2209], ["C", 0.5, 0.3333, 0.2209], ["C", 0.6667, 0.6667, 0.2209], ["C", 0.8333, 0.0, 0.2209], ["C", 0.6667, 0.1667, 0.2209], ["C", 0.8333, 0.5, 0.2209], ["C", 0.0, 0.8333, 0.2209], ["C", 0.0, 0.3333, 0.2209], ["H", 0.1667, 0.6667, 0.243], ["H", 0.3333, 0.0, 0.243], ["H", 0.1667, 0.1667, 0.243], ["H", 0.3333, 0.5, 0.243], ["H", 0.5, 0.8333, 0.243], ["H", 0.5, 0.3333, 0.243], ["H", 0.6667, 0.6667, 0.243], ["H", 0.8333, 0.0, 0.243], ["H", 0.6667, 0.1667, 0.243], ["H", 0.8333, 0.5, 0.243], ["H", 0.0, 0.8333, 0.243], ["H", 0.0, 0.3333, 0.243], ["Nd", 0.684, 0.1301, 0.9387], ["Nd", 0.5796, 0.3938, 0.8125], ["O", 0.1682, 0.8325, 0.6018], ["N", 0.6885, 0.3355, 0.9607], ["O", 0.708, 0.9031, 0.7117], ["O", 0.0747, 0.3852, 0.7339], ["O", 0.3178, 0.8662, 0.7779], ["Nd", 0.5481, 0.3019, 0.7449], ["O", 0.0101, 0.0041, 0.9645], ["O", 0.7104, 0.1364, 0.8472], ["O", 0.0508, 0.8033, 0.8553], ["O", 0.472, 0.9711, 0.9646], ["O", 0.8244, 0.0411, 0.9136], ["N", 0.1478, 0.9782, 0.6642], ["N", 0.7563, 0.2865, 0.6558], ["N", 0.359, 0.2161, 0.6009], ["O", 0.9166, 0.1025, 0.6556], ["N", 0.4482, 0.8072, 0.8435], ["Nd", 0.9781, 0.6492, 0.8143], ["Nd", 0.2426, 0.7563, 0.8699], ["N", 0.4455, 0.4407, 0.7782], ["Nd", 0.7471, 0.4817, 0.6827], ["Nd", 0.9484, 0.3538, 0.862], ["O", 0.1039, 0.0128, 0.9085], ["N", 0.2846, 0.5454, 0.6605], ["Nd", 0.3435, 0.1534, 0.6886], ["O", 0.0285, 0.4995, 0.9682], ["Nd", 0.5731, 0.4393, 0.9375], ["N", 0.4976, 0.3517, 0.6573], ["O", 0.4712, 0.0132, 0.901], ["N", 0.6234, 0.8267, 0.7824], ["O", 0.4294, 0.1585, 0.8361], ["Nd", 0.9504, 0.5452, 0.9311], ["Nd", 0.7446, 0.683, 0.757], ["Nd", 0.5793, 0.2397, 0.8753], ["O", 0.5345, 0.5547, 0.8406], ["O", 0.8523, 0.9236, 0.8526], ["O", 0.6177, 0.1619, 0.7732], ["O", 0.3461, 0.1892, 0.9641], ["Nd", 0.3261, 0.7809, 0.6366], ["Nd", 0.7302, 0.9581, 0.624], ["O", 0.1577, 0.3337, 0.602], ["N", 0.3851, 0.6729, 0.6028], ["Nd", 0.7713, 0.6668, 0.8669], ["Nd", 0.1351, 0.1045, 0.6261], ["Nd", 0.3916, 0.6795, 0.942], ["Nd", 0.9861, 0.3679, 0.6362], ["Nd", 0.6468, 0.9238, 0.8761], ["O", 0.8093, 0.3263, 0.9023], ["Nd", 0.3937, 0.4719, 0.6263], ["Nd", 0.8482, 0.9827, 0.8042], ["Nd", 0.9458, 0.7114, 0.627], ["O", 0.1567, 0.8101, 0.9646], ["Nd", 0.7058, 0.1146, 0.69], ["N", 0.786, 0.4834, 0.8443], ["Nd", 0.8111, 0.8282, 0.9347], ["O", 0.7924, 0.6152, 0.9109], ["O", 0.9538, 0.7837, 0.7254], ["N", 0.5513, 0.6921, 0.9061], ["O", 0.9746, 0.5115, 0.5992], ["O", 0.9883, 0.217, 0.7863], ["Nd", 0.5228, 0.6729, 0.6903], ["O", 0.4887, 0.0806, 0.7115], ["Nd", 0.2039, 0.3098, 0.7602], ["N", 0.3687, 0.7019, 0.7177], ["O", 0.5571, 0.8854, 0.6582], ["O", 0.8342, 0.1811, 0.6001], ["Nd", 0.1026, 0.0484, 0.8637], ["O", 0.1149, 0.2704, 0.8739], ["O", 0.4423, 0.3335, 0.8959], ["O", 0.2625, 0.1543, 0.7363], ["O", 0.0135, 0.5966, 0.6589], ["O", 0.8223, 0.6575, 0.9654], ["O", 0.8726, 0.1751, 0.9666], ["O", 0.7669, 0.3346, 0.7189], ["Nd", 0.4985, 0.0094, 0.8134], ["O", 0.188, 0.3558, 0.9663], ["Nd", 0.5785, 0.2527, 0.6227], ["Nd", 0.2813, 0.0003, 0.936], ["N", 0.9375, 0.9344, 0.6018], ["O", 0.4867, 0.5375, 0.9674], ["N", 0.2023, 0.5872, 0.9046], ["Nd", 0.1471, 0.5606, 0.7008], ["Nd", 0.3644, 0.4948, 0.8786], ["Nd", 0.4329, 0.6434, 0.8074], ["O", 0.6096, 0.5124, 0.7178], ["O", 0.5107, 0.0015, 0.6019], ["O", 0.1183, 0.5585, 0.8362], ["N", 0.7869, 0.5004, 0.7779], ["Nd", 0.0597, 0.2024, 0.9325], ["N", 0.6709, 0.5024, 0.5883], ["Nd", 0.9274, 0.9149, 0.6897], ["N", 0.9608, 0.8558, 0.7867], ["Nd", 0.1451, 0.9096, 0.7558], ["Nd", 0.5067, 0.8982, 0.7455], ["Nd", 0.8681, 0.3328, 0.7628], ["O", 0.6535, 0.8424, 0.9659], ["O", 0.7861, 0.7207, 0.6611]]}, "structure_after_r2scan": {"lattice_angstrom": [[9.228, 5.328, 0.0], [-9.228, 5.328, 0.0], [0.0, 0.0, 48.442]], "sites_fractional": [["Si", 0.0021, 0.5053, 0.5667], ["Si", 0.1712, 0.8309, 0.5688], ["Si", 0.9864, 0.9834, 0.5692], ["Si", 0.1641, 0.3314, 0.5683], ["Si", 0.3504, 0.6664, 0.5688], ["Si", 0.3299, 0.1707, 0.5678], ["Si", 0.5178, 0.4944, 0.5643], ["Si", 0.6628, 0.8343, 0.5582], ["Si", 0.5006, 0.0048, 0.5683], ["Si", 0.6674, 0.3533, 0.5622], ["Si", 0.8147, 0.6451, 0.5648], ["Si", 0.8358, 0.1773, 0.5667], ["C", 0.1759, 0.667, 0.555], ["C", 0.3326, 0.0014, 0.5548], ["C", 0.1564, 0.1595, 0.5549], ["C", 0.3392, 0.4946, 0.5551], ["C", 0.4991, 0.8386, 0.5523], ["C", 0.4936, 0.3261, 0.5496], ["C", 0.6662, 0.6707, 0.5509], ["C", 0.8314, 0.0033, 0.5538], ["C", 0.6664, 0.1743, 0.5548], ["C", 0.8402, 0.5013, 0.5499], ["C", 0.9951, 0.8222, 0.5555], ["C", 0.003, 0.338, 0.5536], ["Si", 0.1689, 0.6666, 0.5152], ["Si", 0.3331, 0.0004, 0.5152], ["Si", 0.1644, 0.1647, 0.5152], ["Si", 0.3339, 0.4978, 0.5148], ["Si", 0.4985, 0.8345, 0.5132], ["Si", 0.4975, 0.3311, 0.5123], ["Si", 0.6666, 0.6669, 0.5121], ["Si", 0.8339, 0.0015, 0.5136], ["Si", 0.666, 0.1688, 0.5144], ["Si", 0.8357, 0.5005, 0.5123], ["Si", 0.9996, 0.8307, 0.515], ["Si", 0.0009, 0.3345, 0.5144], ["C", 0.1667, 0.5, 0.5009], ["C", 0.3333, 0.8333, 0.5009], ["C", 0.1667, 1.0, 0.5009], ["C", 0.3333, 0.3333, 0.5009], ["C", 0.5, 0.6667, 0.5009], ["C", 0.5, 0.1667, 0.5009], ["C", 0.6667, 0.5, 0.5009], ["C", 0.8333, 0.8333, 0.5009], ["C", 0.6667, 1.0, 0.5009], ["C", 0.8333, 0.3333, 0.5009], ["C", 0.0, 0.6667, 0.5009], ["C", 0.0, 0.1667, 0.5009], ["Si", 0.1667, 0.5, 0.4618], ["Si", 0.3333, 0.8333, 0.4618], ["Si", 0.1667, 1.0, 0.4618], ["Si", 0.3333, 0.3333, 0.4618], ["Si", 0.5, 0.6667, 0.4618], ["Si", 0.5, 0.1667, 0.4618], ["Si", 0.6667, 0.5, 0.4618], ["Si", 0.8333, 0.8333, 0.4618], ["Si", 0.6667, 1.0, 0.4618], ["Si", 0.8333, 0.3333, 0.4618], ["Si", 0.0, 0.6667, 0.4618], ["Si", 0.0, 0.1667, 0.4618], ["C", 0.1667, 0.6667, 0.4487], ["C", 0.3333, 0.0, 0.4487], ["C", 0.1667, 0.1667, 0.4487], ["C", 0.3333, 0.5, 0.4487], ["C", 0.5, 0.8333, 0.4487], ["C", 0.5, 0.3333, 0.4487], ["C", 0.6667, 0.6667, 0.4487], ["C", 0.8333, 0.0, 0.4487], ["C", 0.6667, 0.1667, 0.4487], ["C", 0.8333, 0.5, 0.4487], ["C", 0.0, 0.8333, 0.4487], ["C", 0.0, 0.3333, 0.4487], ["Si", 0.1667, 0.6667, 0.4098], ["Si", 0.3333, 0.0, 0.4098], ["Si", 0.1667, 0.1667, 0.4098], ["Si", 0.3333, 0.5, 0.4098], ["Si", 0.5, 0.8333, 0.4098], ["Si", 0.5, 0.3333, 0.4098], ["Si", 0.6667, 0.6667, 0.4098], ["Si", 0.8333, 0.0, 0.4098], ["Si", 0.6667, 0.1667, 0.4098], ["Si", 0.8333, 0.5, 0.4098], ["Si", 0.0, 0.8333, 0.4098], ["Si", 0.0, 0.3333, 0.4098], ["C", 1.0, 0.5, 0.3969], ["C", 0.1667, 0.8333, 0.3969], ["C", 0.0, 0.0, 0.3969], ["C", 0.1667, 0.3333, 0.3969], ["C", 0.3333, 0.6667, 0.3969], ["C", 0.3333, 0.1667, 0.3969], ["C", 0.5, 0.5, 0.3969], ["C", 0.6667, 0.8333, 0.3969], ["C", 0.5, 1.0, 0.3969], ["C", 0.6667, 0.3333, 0.3969], ["C", 0.8333, 0.6667, 0.3969], ["C", 0.8333, 0.1667, 0.3969], ["Si", 1.0, 0.5, 0.3578], ["Si", 0.1667, 0.8333, 0.3578], ["Si", 0.0, 0.0, 0.3578], ["Si", 0.1667, 0.3333, 0.3578], ["Si", 0.3333, 0.6667, 0.3578], ["Si", 0.3333, 0.1667, 0.3578], ["Si", 0.5, 0.5, 0.3578], ["Si", 0.6667, 0.8333, 0.3578], ["Si", 0.5, 1.0, 0.3578], ["Si", 0.6667, 0.3333, 0.3578], ["Si", 0.8333, 0.6667, 0.3578], ["Si", 0.8333, 0.1667, 0.3578], ["C", 0.1667, 0.6667, 0.3448], ["C", 0.3333, 0.0, 0.3448], ["C", 0.1667, 0.1667, 0.3448], ["C", 0.3333, 0.5, 0.3448], ["C", 0.5, 0.8333, 0.3448], ["C", 0.5, 0.3333, 0.3448], ["C", 0.6667, 0.6667, 0.3448], ["C", 0.8333, 0.0, 0.3448], ["C", 0.6667, 0.1667, 0.3448], ["C", 0.8333, 0.5, 0.3448], ["C", 0.0, 0.8333, 0.3448], ["C", 0.0, 0.3333, 0.3448], ["H", 0.1667, 0.6667, 0.3227], ["H", 0.3333, 0.0, 0.3227], ["H", 0.1667, 0.1667, 0.3227], ["H", 0.3333, 0.5, 0.3227], ["H", 0.5, 0.8333, 0.3227], ["H", 0.5, 0.3333, 0.3227], ["H", 0.6667, 0.6667, 0.3227], ["H", 0.8333, 0.0, 0.3227], ["H", 0.6667, 0.1667, 0.3227], ["H", 0.8333, 0.5, 0.3227], ["H", 0.0, 0.8333, 0.3227], ["H", 0.0, 0.3333, 0.3227], ["Si", 0.9958, 0.4938, 0.9994], ["Si", 0.1658, 0.8326, 0.9981], ["Si", 0.0009, 0.9998, 0.9995], ["Si", 0.1676, 0.3389, 0.9999], ["Si", 0.3303, 0.6656, 0.0089], ["Si", 0.3313, 0.1704, 0.9978], ["Si", 0.4992, 0.5067, 0.9996], ["Si", 0.6686, 0.8341, 0.0006], ["Si", 0.4998, 0.9994, 0.9979], ["Si", 0.6655, 0.3323, 0.9965], ["Si", 0.8322, 0.6655, 0.9992], ["Si", 0.842, 0.1662, 0.9995], ["C", 0.1631, 0.6659, 0.0128], ["C", 0.3335, 0.0014, 0.011], ["C", 0.1662, 0.169, 0.0123], ["C", 0.3335, 0.5009, 0.0145], ["C", 0.4995, 0.8342, 0.0129], ["C", 0.499, 0.336, 0.0111], ["C", 0.6672, 0.6677, 0.0132], ["C", 0.8344, 0.9983, 0.0134], ["C", 0.6685, 0.1649, 0.0108], ["C", 0.8314, 0.4984, 0.0121], ["C", 0.0012, 0.8325, 0.0121], ["C", 0.001, 0.3337, 0.0137], ["Si", 0.1649, 0.6665, 0.0526], ["Si", 0.3333, 0.001, 0.0508], ["Si", 0.1663, 0.1668, 0.0513], ["Si", 0.3332, 0.499, 0.0533], ["Si", 0.5007, 0.8344, 0.0528], ["Si", 0.5004, 0.334, 0.0508], ["Si", 0.6676, 0.6666, 0.0518], ["Si", 0.8341, 0.9997, 0.0519], ["Si", 0.6669, 0.1668, 0.0507], ["Si", 0.8322, 0.4989, 0.0511], ["Si", 0.0004, 0.8335, 0.0513], ["Si", 0.9994, 0.3326, 0.052], ["C", 0.1667, 0.5, 0.0649], ["C", 0.3333, 0.8333, 0.0649], ["C", 0.1667, 1.0, 0.0649], ["C", 0.3333, 0.3333, 0.0649], ["C", 0.5, 0.6667, 0.0649], ["C", 0.5, 0.1667, 0.0649], ["C", 0.6667, 0.5, 0.0649], ["C", 0.8333, 0.8333, 0.0649], ["C", 0.6667, 1.0, 0.0649], ["C", 0.8333, 0.3333, 0.0649], ["C", 0.0, 0.6667, 0.0649], ["C", 0.0, 0.1667, 0.0649], ["Si", 0.1667, 0.5, 0.104], ["Si", 0.3333, 0.8333, 0.104], ["Si", 0.1667, 1.0, 0.104], ["Si", 0.3333, 0.3333, 0.104], ["Si", 0.5, 0.6667, 0.104], ["Si", 0.5, 0.1667, 0.104], ["Si", 0.6667, 0.5, 0.104], ["Si", 0.8333, 0.8333, 0.104], ["Si", 0.6667, 1.0, 0.104], ["Si", 0.8333, 0.3333, 0.104], ["Si", 0.0, 0.6667, 0.104], ["Si", 0.0, 0.1667, 0.104], ["C", 0.1667, 0.6667, 0.117], ["C", 0.3333, 0.0, 0.117], ["C", 0.1667, 0.1667, 0.117], ["C", 0.3333, 0.5, 0.117], ["C", 0.5, 0.8333, 0.117], ["C", 0.5, 0.3333, 0.117], ["C", 0.6667, 0.6667, 0.117], ["C", 0.8333, 0.0, 0.117], ["C", 0.6667, 0.1667, 0.117], ["C", 0.8333, 0.5, 0.117], ["C", 0.0, 0.8333, 0.117], ["C", 0.0, 0.3333, 0.117], ["Si", 0.1667, 0.6667, 0.1559], ["Si", 0.3333, 0.0, 0.1559], ["Si", 0.1667, 0.1667, 0.1559], ["Si", 0.3333, 0.5, 0.1559], ["Si", 0.5, 0.8333, 0.1559], ["Si", 0.5, 0.3333, 0.1559], ["Si", 0.6667, 0.6667, 0.1559], ["Si", 0.8333, 0.0, 0.1559], ["Si", 0.6667, 0.1667, 0.1559], ["Si", 0.8333, 0.5, 0.1559], ["Si", 0.0, 0.8333, 0.1559], ["Si", 0.0, 0.3333, 0.1559], ["C", 1.0, 0.5, 0.1688], ["C", 0.1667, 0.8333, 0.1688], ["C", 0.0, 0.0, 0.1688], ["C", 0.1667, 0.3333, 0.1688], ["C", 0.3333, 0.6667, 0.1688], ["C", 0.3333, 0.1667, 0.1688], ["C", 0.5, 0.5, 0.1688], ["C", 0.6667, 0.8333, 0.1688], ["C", 0.5, 1.0, 0.1688], ["C", 0.6667, 0.3333, 0.1688], ["C", 0.8333, 0.6667, 0.1688], ["C", 0.8333, 0.1667, 0.1688], ["Si", 1.0, 0.5, 0.2079], ["Si", 0.1667, 0.8333, 0.2079], ["Si", 0.0, 0.0, 0.2079], ["Si", 0.1667, 0.3333, 0.2079], ["Si", 0.3333, 0.6667, 0.2079], ["Si", 0.3333, 0.1667, 0.2079], ["Si", 0.5, 0.5, 0.2079], ["Si", 0.6667, 0.8333, 0.2079], ["Si", 0.5, 1.0, 0.2079], ["Si", 0.6667, 0.3333, 0.2079], ["Si", 0.8333, 0.6667, 0.2079], ["Si", 0.8333, 0.1667, 0.2079], ["C", 0.1667, 0.6667, 0.2209], ["C", 0.3333, 0.0, 0.2209], ["C", 0.1667, 0.1667, 0.2209], ["C", 0.3333, 0.5, 0.2209], ["C", 0.5, 0.8333, 0.2209], ["C", 0.5, 0.3333, 0.2209], ["C", 0.6667, 0.6667, 0.2209], ["C", 0.8333, 0.0, 0.2209], ["C", 0.6667, 0.1667, 0.2209], ["C", 0.8333, 0.5, 0.2209], ["C", 0.0, 0.8333, 0.2209], ["C", 0.0, 0.3333, 0.2209], ["H", 0.1667, 0.6667, 0.243], ["H", 0.3333, 0.0, 0.243], ["H", 0.1667, 0.1667, 0.243], ["H", 0.3333, 0.5, 0.243], ["H", 0.5, 0.8333, 0.243], ["H", 0.5, 0.3333, 0.243], ["H", 0.6667, 0.6667, 0.243], ["H", 0.8333, 0.0, 0.243], ["H", 0.6667, 0.1667, 0.243], ["H", 0.8333, 0.5, 0.243], ["H", 0.0, 0.8333, 0.243], ["H", 0.0, 0.3333, 0.243], ["Nd", 0.7307, 0.1932, 0.9363], ["Nd", 0.5618, 0.422, 0.8121], ["O", 0.1794, 0.8278, 0.6025], ["N", 0.6614, 0.3286, 0.9614], ["O", 0.7078, 0.9135, 0.7114], ["O", 0.0675, 0.3984, 0.7328], ["O", 0.3322, 0.8897, 0.7784], ["Nd", 0.5549, 0.3216, 0.7437], ["O", 0.0009, 0.9977, 0.9657], ["O", 0.7352, 0.166, 0.8485], ["O", 0.0351, 0.8212, 0.8553], ["O", 0.4952, 0.9796, 0.9638], ["O", 0.8777, 0.0618, 0.9085], ["N", 0.1263, 0.9608, 0.6623], ["N", 0.7455, 0.2815, 0.6543], ["N", 0.3455, 0.2112, 0.6016], ["O", 0.9169, 0.1088, 0.6564], ["N", 0.4493, 0.8437, 0.843], ["Nd", 0.9528, 0.6484, 0.8153], ["Nd", 0.229, 0.7739, 0.8652], ["N", 0.4166, 0.4616, 0.7801], ["Nd", 0.7335, 0.4774, 0.6811], ["Nd", 0.9624, 0.3583, 0.864], ["O", 0.1518, 0.0341, 0.9103], ["N", 0.2835, 0.5546, 0.6598], ["Nd", 0.3276, 0.1325, 0.6897], ["O", 0.003, 0.4903, 0.9664], ["Nd", 0.6227, 0.4856, 0.9366], ["N", 0.4757, 0.3315, 0.6599], ["O", 0.5365, 0.0769, 0.9034], ["N", 0.6342, 0.8421, 0.7813], ["O", 0.4614, 0.195, 0.8333], ["Nd", 0.0097, 0.6166, 0.9306], ["Nd", 0.7523, 0.7023, 0.7563], ["Nd", 0.6118, 0.2818, 0.8718], ["O", 0.5236, 0.5841, 0.8403], ["O", 0.827, 0.9254, 0.8523], ["O", 0.6239, 0.1628, 0.7686], ["O", 0.3204, 0.1686, 0.9639], ["Nd", 0.3447, 0.7869, 0.6339], ["Nd", 0.742, 0.9753, 0.6247], ["O", 0.1574, 0.3419, 0.6026], ["N", 0.4141, 0.6801, 0.6019], ["Nd", 0.7578, 0.6788, 0.8681], ["Nd", 0.1306, 0.1191, 0.6285], ["Nd", 0.4278, 0.7127, 0.9429], ["Nd", 0.9751, 0.3758, 0.6359], ["Nd", 0.6384, 0.9477, 0.8758], ["O", 0.8474, 0.3765, 0.9024], ["Nd", 0.382, 0.4714, 0.6273], ["Nd", 0.8507, 0.9893, 0.8038], ["Nd", 0.9778, 0.7477, 0.6334], ["O", 0.1674, 0.8196, 0.9642], ["Nd", 0.6983, 0.12, 0.6892], ["N", 0.7655, 0.4998, 0.8439], ["Nd", 0.8152, 0.8497, 0.9348], ["O", 0.8342, 0.669, 0.9109], ["O", 0.9643, 0.8143, 0.7273], ["N", 0.5711, 0.7246, 0.9075], ["O", 0.9775, 0.5145, 0.5996], ["O", 0.9797, 0.2204, 0.7837], ["Nd", 0.5218, 0.6899, 0.691], ["O", 0.4835, 0.077, 0.7098], ["Nd", 0.1959, 0.3195, 0.7586], ["N", 0.3676, 0.7146, 0.7178], ["O", 0.5624, 0.8924, 0.6578], ["O", 0.8391, 0.1853, 0.6002], ["Nd", 0.0584, 0.0463, 0.8703], ["O", 0.1443, 0.3068, 0.8781], ["O", 0.5179, 0.4187, 0.8922], ["O", 0.2674, 0.1653, 0.7364], ["O", 0.9943, 0.5836, 0.6619], ["O", 0.8245, 0.6671, 0.9655], ["O", 0.8722, 0.1649, 0.9665], ["O", 0.7556, 0.3395, 0.7177], ["Nd", 0.5154, 0.0394, 0.8119], ["O", 0.1886, 0.3675, 0.9671], ["Nd", 0.5628, 0.2532, 0.6234], ["Nd", 0.3276, 0.0082, 0.935], ["N", 0.9438, 0.9447, 0.6037], ["O", 0.4879, 0.5326, 0.9664], ["N", 0.2392, 0.6874, 0.909], ["Nd", 0.149, 0.571, 0.6996], ["Nd", 0.3852, 0.5245, 0.879], ["Nd", 0.4355, 0.6717, 0.8053], ["O", 0.6186, 0.534, 0.7178], ["O", 0.5152, 0.0052, 0.6022], ["O", 0.1013, 0.5684, 0.8389], ["N", 0.7622, 0.4989, 0.7768], ["Nd", 0.0933, 0.1931, 0.936], ["N", 0.6646, 0.4966, 0.5886], ["Nd", 0.9132, 0.9144, 0.6903], ["N", 0.9592, 0.8583, 0.7883], ["Nd", 0.1483, 0.9266, 0.7586], ["Nd", 0.5108, 0.9125, 0.7456], ["Nd", 0.8618, 0.3385, 0.7612], ["O", 0.6571, 0.8367, 0.9672], ["O", 0.7851, 0.7221, 0.6625]]}, "definitions": "The barrier for holes is the channel's valence edge less the insulator's, and that for electrons is the insulator's conduction edge less the channel's. By our own rule, the glass's valence edge passes over one filled level for every 20 anions, which in oxides usually puts it 0.2 to 0.7 eV under the highest, and with nitrogen can put it further. Its conduction edge passes over up to as many empty levels that are spread over fewer than ten atoms.", "run_times": ["r²SCAN and HSE06 on the channel's crystal in our DFT code (8 atoms): 8 s on 16 vCPUs (Intel Xeon).", "melt, quench and vibrations of the glass with PET-MAD, 6 runs (92 atoms): 1,351 to 1,465 s each on 4 vCPUs (AMD EPYC).", "r²SCAN relaxation of the glass in our DFT code, 6 runs (92 atoms): 174 to 1,582 s each on 16 vCPUs (AMD EPYC, Intel Xeon).", "levels of the glass in our DFT code, once with HSE06 and twice with dielectric-dependent PBE0, 6 runs (92 atoms): 245 to 805 s each on 16 vCPUs (AMD EPYC, Intel Xeon).", "melt and quench of the insulator on the channel with PET-MAD, 10 runs (266 atoms): 757 to 1,638 s each on 16 vCPUs (AMD EPYC, Intel Xeon).", "r²SCAN relaxation of the stack in our DFT code, 10 runs (362 atoms): 244 to 1,199 s each on 16 vCPUs (AMD EPYC, Intel Xeon)."]}